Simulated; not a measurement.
{"formula": "C2H10As2N2O4", "space_group": "C2/c", "property": "point defect", "of": {"defect": "Cl on O's site", "site_is_one_of": [["O", "8f", 0.1612, 0.4979, 0.5163], ["O", "8f", 0.2008, 0.0973, 0.1981]]}, "method": {"name": "DD-RSH-CAM supercell at one k-point, with the atoms held where r²SCAN+rVV10 left them after a search in PBEsol, and corrected for its size", "program": "VASP 6.6.1, with our DFT code for the band gap and the permittivities, and pydefect 0.10.1 for the correction", "known_error": "Seventeen donors' levels were 0.19 eV from measured ones on average, but the six deeper than 0.1 eV were 0.4 off and the worst 1.7."}, "notes": ["Charges from +1 to −1 were calculated, in a supercell of 120 atoms whose images lie 11.3 Å apart. There, at one mean-value k-point, away from Γ, VASP relaxed 13 defect structures with PBEsol, and then, with r²SCAN+rVV10, the best at each charge that the defect held. A relaxation stops, often at its first step in the second functional, once it is predicted to gain under 4 meV more in the first or 8 meV in the second, and that gain is counted. One that runs out of steps may have up to 50 meV left. The size correction (after Kumagai and Oba) uses a static permittivity of 4.5 to 7.3 by axis.", "Only the nearest neighbours are listed, so longer bonds may be left out.", "In our tests on nine oxides of Zn, Cd or main-group metals, DD-RSH-CAM's gap was always wider than the measured one, by 0.7 eV on average. So this gap may be too wide, and levels may lie nearer one edge or both than is given.", "The remaining notes are on the crystal's structure and ground state.", "The gap in r²SCAN+rVV10 is typically 20 to 30% too narrow, by our tests."], "caution": "Some of these results are doubtful; see the notes after them.", "structure": {"cell": {"a": 17.807, "b": 4.656, "c": 12.819, "beta": 133.5}, "sites": [["C", "8f", 0.0412, 0.0017, 0.2473], ["H", "8f", 0.034, 0.1871, 0.6904], ["H", "8f", 0.0343, 0.193, 0.1918], ["H", "8f", 0.1514, 0.1834, 0.451], ["H", "8f", 0.1517, 0.1881, 0.9489], ["H", "8f", 0.2048, 0.0024, 0.401], ["As", "8f", 0.1661, 0.4746, 0.1547], ["O", "8f", 0.1612, 0.4979, 0.5163], ["O", "8f", 0.2008, 0.0973, 0.1981], ["N", "8f", 0.1438, -0.0003, 0.3956]], "relaxed_in": "r²SCAN+rVV10", "starting_structure": "a measured one from the Crystallography Open Database"}, "values": {"host_band_gap_eV": 6.62, "stable_charges": [1, 0, -1], "transition_levels": [{"charges": "+1/0", "above_valence_band_eV": 3.13, "below_conduction_band_eV": 3.49}, {"charges": "0/-1", "above_valence_band_eV": 3.53, "below_conduction_band_eV": 3.09}]}, "ground_state": {"method": "r²SCAN+rVV10", "program": "our DFT code", "energy_above_hull_meV_per_atom": 93, "magnetic_order": "none"}, "notes_on_the_results": {"notes": ["VASP then ran DD-RSH-CAM on three of the defect's structures and on the perfect cell, with the atoms held. Those are the states that were stable in r²SCAN or might become so, and the hybrid hasn't tested any other charge. The valence-band top is the perfect cell's highest level, moved by r²SCAN's step from its k-point to the true top, and the gap of 6.6 eV is DD-RSH-CAM's by our DFT code. DD-RSH-CAM's share of exact exchange falls from 100% at short range to 35% at long range, which is the inverse of the crystal's electronic permittivity, and is half way between at 0.4 Å.", "As the Fermi level rises through the gap, the defect's charge goes from +1 to 0, then −1. (+1/0) lies 3.13 eV above the valence-band top and 3.49 eV below the conduction-band bottom. (0/−1) lies 3.53 eV above the valence-band top and 3.09 eV below the conduction-band bottom.", "Counting from the valence-band top, the study from r²SCAN+rVV10's energies, in HSE06's gap of 4.8 eV, has (+1/0) at 2.04 eV; (0/−1) at 2.13 eV. That puts (+1/0) 2.72 eV and (0/−1) 2.64 eV below HSE06's conduction-band bottom.", "At a charge of +1, it has 2 As at 2.42 to 2.65 Å and 5 H at 2.64 to 2.84 Å, where O had 2 As at 1.82 Å and 3 H at 2.59 to 2.95 Å, and lies 0.7 Å off the site, and one As atom has moved 0.8 Å away from the defect's site. At a charge of 0, with one unpaired electron and 70% of the atoms' spin on one As, it has 1 As at 2.30 Å and 3 H at 2.57 to 2.79 Å, where O had 2 As at 1.82 Å and 1 H at 2.70 Å (of which 1 As is now 3.28 Å away), and lies 1.1 Å off the site. At a charge of −1, it has 6 H at 2.52 to 2.84 Å, 2 As at 2.70 to 2.78 Å and 2 C at 3.04 Å, where O had 3 As at 1.82 to 2.94 Å and 2 H at 2.70 to 2.95 Å (of which 1 As is now 3.59 Å away), and lies 1.9 Å off the site.", "At a charge of +1, DD-RSH-CAM leaves a force of 1.2 eV/Å, net of any in the perfect cell, on an atom, so that state might gain up to some tenths of an eV by relaxing.", "It didn't settle on every site, so a lower one may have been missed."]}, "run_times": {"this_property": ["Our DFT code, r²SCAN DFPT permittivity and Born charges with their ground state (40 atoms, 24 k-points, further k-points of its own for the field's response): 10 s on 16 vCPUs (AMD EPYC).", "Our DFT code, RPA@r²SCAN dielectric matrix at one q-point with its ground state (40 atoms, 3 k-points, 1,608 empty bands, 150 eV screening cutoff): 64 s on 16 vCPUs (Intel Xeon).", "Our DFT code, DD-RSH-CAM single point (40 atoms, 24 k-points): 2.9 min on 16 vCPUs (Intel Xeon).", "Our DFT code, DD-RSH-CAM's screened stand-in single point with band energies (40 atoms, 24 k-points, bands at 3 k-points): 3.4 min on 16 vCPUs (Intel Xeon).", "Our DFT code, r²SCAN single point (40 atoms, 24 k-points): 20 s on 4 vCPUs (AMD EPYC).", "Our DFT code, r²SCAN single point (40 atoms, 120 k-points): 12 s on 16 vCPUs (AMD EPYC).", "Our DFT code, r²SCAN single point with band energies, 3 runs (40 atoms, 24 k-points): from 8 s (bands at 22 k-points) to 10 s (bands at 64 k-points) on 16 vCPUs (AMD EPYC), summing to 27 s.", "Our DFT code, HSE06 single point with band energies (40 atoms, 24 k-points, bands at 3 k-points): 2.0 min on 16 vCPUs (AMD EPYC).", "Our DFT code, r²SCAN single point with band energies (40 atoms, 60 k-points, bands at 4 k-points): 7 s on 16 vCPUs (AMD EPYC).", "Our DFT code, r²SCAN DFPT Γ-point phonons, permittivity and Born charges with their ground state (40 atoms, 24 k-points, further k-points of its own for the field's response): 40 s on 16 vCPUs (AMD EPYC).", "pydefect, finite-size charge corrections, 13 runs: 2 to 3 s each on 4 vCPUs (AMD EPYC), summing to 31 s.", "Its runs, timed or not, include those on the perfect crystal, and the semilocal search for the defect's structures."]}}